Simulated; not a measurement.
{"series": "CH3CHCH3* → CH3CCH3* + H*, on the clean faces of conductors", "what_changes": "the face", "about": "These values are gathered from the members' own records, and the series may have further members that aren't given here. A pair of members is compared in the methods that have both. The methods disagree on it if two put it in opposite orders, each by more than any stated margin, and it's otherwise too close to tell if one is within that margin. Signs are counted likewise. A percentage is null where the mean size is within the margin. Agreement between methods doesn't show that they're right.", "quantities": [{"quantity": "the reaction's energy, in eV", "methods_and_checks": ["Plane-wave PAW DFT. rev-vdW-DF2 made the structures and vibrations, from starts that learned potentials proposed, and r²SCAN+rVV10, optB88-vdW and RPBE are single points on those structures. optB88-vdW is close kin to rev-vdW-DF2, so their agreement shows little, and RPBE has no dispersion, so it binds large fragments too weakly. A star marks what is adsorbed. Each fragment is alone in its cell on a clean face, where a film that grows is crowded and rough. Energies are electronic, with no zero-point energy unless they say so. Against 9 binding energies of H, O and small molecules on Ru, Rh and Ir, derived from measurements, the mean absolute error was 0.33 eV (29% of the mean size) in rev-vdW-DF2, 0.49 (43%) in r²SCAN+rVV10, 0.33 (29%) in optB88-vdW and 0.29 (25%) in RPBE. In rev-vdW-DF2, all of them were too strong. RPBE's error is mostly that of NH₃ and two alkanes, which it binds too weakly or not at all. In rev-vdW-DF2, 7 differences between them of over 0.2 eV (0.61 on average) were 25% off, and 100% had the right sign. So rev-vdW-DF2 missed our pass mark (0.2 eV and 25%, with differences under 50% off and 85% right in sign). Trends between faces are barely tested. No measured case had a halogen, a precursor or a large ligand, or was on Mo or a compound."], "members": [{"member": "Al₃Ti(110)", "rev-vdW-DF2": 0.44, "r²SCAN+rVV10": 0.47, "optB88-vdW": 0.44, "RPBE": 0.68}, {"member": "C49-TiSi₂(021)", "rev-vdW-DF2": 0.61, "r²SCAN+rVV10": 0.63, "optB88-vdW": 0.61, "RPBE": 0.73}, {"member": "C54-TiSi₂(111)", "rev-vdW-DF2": 0.61, "r²SCAN+rVV10": 0.66, "optB88-vdW": 0.61, "RPBE": 0.8}, {"member": "C54-TiSi₂(131)", "rev-vdW-DF2": 0.2, "r²SCAN+rVV10": 0.25, "optB88-vdW": 0.28, "RPBE": 0.52}, {"member": "CoSi(100)", "rev-vdW-DF2": 0.29, "r²SCAN+rVV10": 0.24, "optB88-vdW": 0.37, "RPBE": 0.47}, {"member": "NiAl(100)", "rev-vdW-DF2": 0.01, "r²SCAN+rVV10": 0.04, "optB88-vdW": -0.04, "RPBE": 0.13}, {"member": "NiSi(010)", "rev-vdW-DF2": -0.02, "r²SCAN+rVV10": -0.13, "optB88-vdW": 0.0, "RPBE": 0.17}, {"member": "NiSi(111)", "rev-vdW-DF2": 0.39, "r²SCAN+rVV10": 0.29, "optB88-vdW": 0.42, "RPBE": 0.58}, {"member": "NiSi₂(111)", "rev-vdW-DF2": 1.1, "r²SCAN+rVV10": 1.12, "optB88-vdW": 1.1, "RPBE": 1.24}, {"member": "Ni₂Al₃(10-11)", "rev-vdW-DF2": 0.13, "r²SCAN+rVV10": 0.2, "optB88-vdW": 0.09, "RPBE": 0.12}, {"member": "TiN(100)", "rev-vdW-DF2": 1.39, "r²SCAN+rVV10": 1.44, "optB88-vdW": 1.46, "RPBE": 1.7}, {"member": "W(110)", "rev-vdW-DF2": -0.47, "r²SCAN+rVV10": -0.7, "optB88-vdW": -0.29, "RPBE": -0.28}, {"member": "tetragonal MoSi₂(110)", "rev-vdW-DF2": 0.06, "r²SCAN+rVV10": 0.03, "optB88-vdW": 0.17, "RPBE": 0.37}, {"member": "tetragonal WSi₂(112)", "rev-vdW-DF2": 0.54, "r²SCAN+rVV10": 0.53, "optB88-vdW": 0.57, "RPBE": 0.72}, {"member": "γ-TiAl(110)", "rev-vdW-DF2": 0.12, "r²SCAN+rVV10": 0.14, "optB88-vdW": 0.13, "RPBE": 0.41}, {"member": "η₂-CuAl(001)", "rev-vdW-DF2": 0.67, "r²SCAN+rVV10": 0.88, "optB88-vdW": 0.57, "RPBE": 0.75}, {"member": "θ-CuAl₂(101)", "rev-vdW-DF2": 0.63, "r²SCAN+rVV10": 0.58, "optB88-vdW": 0.66, "RPBE": 0.76}], "agreement": {"margin": 0.05, "all methods but RPBE": {"on_each_member's_sign": {"agree": 14, "disagree": 0, "too_close_to_tell": 3}, "on_each_pair's_order": {"agree": 115, "disagree": 2, "too_close_to_tell": 19}}, "all methods": {"on_each_member's_sign": {"agree": 14, "disagree": 1, "too_close_to_tell": 2}, "on_each_pair's_order": {"agree": 111, "disagree": 3, "too_close_to_tell": 22}}, "r²SCAN+rVV10 against rev-vdW-DF2": {"on_each_member's_sign": {"agree": 14, "disagree": 0, "too_close_to_tell": 3}, "on_each_pair's_order": {"agree": 122, "disagree": 0, "too_close_to_tell": 14}, "mean_difference": -0.00176, "mean_absolute_difference_as_percent_of_the_mean_size": 14.7, "mean_absolute_difference_in_changes_between_members_as_percent_of_their_mean_size": 20.3}, "optB88-vdW against rev-vdW-DF2": {"on_each_member's_sign": {"agree": 15, "disagree": 0, "too_close_to_tell": 2}, "on_each_pair's_order": {"agree": 120, "disagree": 1, "too_close_to_tell": 15}, "mean_difference": 0.0265, "mean_absolute_difference_as_percent_of_the_mean_size": 10.8, "mean_absolute_difference_in_changes_between_members_as_percent_of_their_mean_size": 14.6}, "RPBE against rev-vdW-DF2": {"on_each_member's_sign": {"agree": 15, "disagree": 0, "too_close_to_tell": 2}, "on_each_pair's_order": {"agree": 116, "disagree": 1, "too_close_to_tell": 19}, "mean_difference": 0.186, "mean_absolute_difference_as_percent_of_the_mean_size": 41.5, "mean_absolute_difference_in_changes_between_members_as_percent_of_their_mean_size": 20.3}}}, {"quantity": "the barrier, as the rise from the reactants to the highest of them, the top and the products, in eV", "methods_and_checks": ["Plane-wave PAW DFT. rev-vdW-DF2 made the structures and vibrations, from starts that learned potentials proposed, and r²SCAN+rVV10, optB88-vdW and RPBE are single points on those structures. optB88-vdW is close kin to rev-vdW-DF2, so their agreement shows little, and RPBE has no dispersion, so it binds large fragments too weakly. A star marks what is adsorbed. Each fragment is alone in its cell on a clean face, where a film that grows is crowded and rough. Energies are electronic, with no zero-point energy unless they say so. Against 15 barriers of small molecules on Ru, Rh, Ir and NiAl, derived from measurements (three are those of functionals that match molecular beams, one of them RPBE), the mean absolute error was 0.41 eV (46% of the mean size) in rev-vdW-DF2, 0.50 (55%) in r²SCAN+rVV10, 0.35 (39%) in optB88-vdW and 0.16 (18%) in RPBE. On average rev-vdW-DF2 put the 7 from the gas 0.56 eV (77%) too low, the 5 splittings on the surface 0.29 eV (31%) too low and the 3 recombinations 0.28 eV (22%) too high. In rev-vdW-DF2, 29 differences between them of over 0.2 eV (0.87 on average) were 58% off, and 86% had the right sign. So rev-vdW-DF2 missed our pass mark (0.2 eV and 25%, with differences under 50% off and 85% right in sign). RPBE met it. Trends between faces are barely tested. No measured case had a halogen, a precursor or a large ligand, or was on Mo or a silicide."], "members": [{"member": "Al₃Ti(110)", "rev-vdW-DF2": 1.4, "r²SCAN+rVV10": 1.44, "optB88-vdW": 1.49, "RPBE": 1.76}, {"member": "C49-TiSi₂(021)", "note": "On a rigid slab the saddle has no imaginary mode, so its lowest one is left out of the rates.", "rev-vdW-DF2": 1.04, "r²SCAN+rVV10": 1.13, "optB88-vdW": 1.07, "RPBE": 1.18}, {"member": "C54-TiSi₂(111)", "rev-vdW-DF2": 0.92, "r²SCAN+rVV10": 0.96, "optB88-vdW": 0.95, "RPBE": 1.04}, {"member": "C54-TiSi₂(131)", "rev-vdW-DF2": 0.74, "r²SCAN+rVV10": 0.84, "optB88-vdW": 0.78, "RPBE": 0.95}, {"member": "CoSi(100)", "rev-vdW-DF2": 0.49, "r²SCAN+rVV10": 0.56, "optB88-vdW": 0.52, "RPBE": 0.56}, {"member": "NiAl(100)", "rev-vdW-DF2": 1.21, "r²SCAN+rVV10": 1.29, "optB88-vdW": 1.2, "RPBE": 1.34}, {"member": "NiSi(010)", "rev-vdW-DF2": 1.15, "r²SCAN+rVV10": 1.19, "optB88-vdW": 1.16, "RPBE": 1.27}, {"member": "NiSi(111)", "rev-vdW-DF2": 1.45, "r²SCAN+rVV10": 1.48, "optB88-vdW": 1.53, "RPBE": 1.53}, {"member": "NiSi₂(111)", "rev-vdW-DF2": 1.78, "r²SCAN+rVV10": 1.88, "optB88-vdW": 1.84, "RPBE": 1.97}, {"member": "Ni₂Al₃(10-11)", "rev-vdW-DF2": 1.39, "r²SCAN+rVV10": 1.4, "optB88-vdW": 1.35, "RPBE": 1.41}, {"member": "TiN(100)", "rev-vdW-DF2": 1.79, "r²SCAN+rVV10": 1.87, "optB88-vdW": 1.75, "RPBE": 1.84}, {"member": "W(110)", "rev-vdW-DF2": 0.39, "r²SCAN+rVV10": 0.31, "optB88-vdW": 0.54, "RPBE": 0.56}, {"member": "tetragonal MoSi₂(110)", "rev-vdW-DF2": 0.68, "r²SCAN+rVV10": 0.81, "optB88-vdW": 0.73, "RPBE": 0.77}, {"member": "tetragonal WSi₂(112)", "rev-vdW-DF2": 1.58, "r²SCAN+rVV10": 1.62, "optB88-vdW": 1.65, "RPBE": 1.88}, {"member": "γ-TiAl(110)", "rev-vdW-DF2": 1.13, "r²SCAN+rVV10": 1.18, "optB88-vdW": 1.18, "RPBE": 1.44}, {"member": "η₂-CuAl(001)", "rev-vdW-DF2": 1.58, "r²SCAN+rVV10": 1.64, "optB88-vdW": 1.52, "RPBE": 1.62}, {"member": "θ-CuAl₂(101)", "rev-vdW-DF2": 1.26, "r²SCAN+rVV10": 1.21, "optB88-vdW": 1.33, "RPBE": 1.42}], "agreement": {"margin": 0.05, "all methods but RPBE": {"on_each_member's_sign": {"agree": 17, "disagree": 0}, "on_each_pair's_order": {"agree": 120, "disagree": 1, "too_close_to_tell": 15}}, "all methods": {"on_each_member's_sign": {"agree": 17, "disagree": 0}, "on_each_pair's_order": {"agree": 118, "disagree": 3, "too_close_to_tell": 15}}, "r²SCAN+rVV10 against rev-vdW-DF2": {"on_each_member's_sign": {"agree": 17, "disagree": 0}, "on_each_pair's_order": {"agree": 126, "disagree": 0, "too_close_to_tell": 10}, "mean_difference": 0.0488, "mean_absolute_difference_as_percent_of_the_mean_size": 5.5, "mean_absolute_difference_in_changes_between_members_as_percent_of_their_mean_size": 11.7}, "optB88-vdW against rev-vdW-DF2": {"on_each_member's_sign": {"agree": 17, "disagree": 0}, "on_each_pair's_order": {"agree": 123, "disagree": 0, "too_close_to_tell": 13}, "mean_difference": 0.0359, "mean_absolute_difference_as_percent_of_the_mean_size": 4.6, "mean_absolute_difference_in_changes_between_members_as_percent_of_their_mean_size": 12.2}, "RPBE against rev-vdW-DF2": {"on_each_member's_sign": {"agree": 17, "disagree": 0}, "on_each_pair's_order": {"agree": 123, "disagree": 2, "too_close_to_tell": 11}, "mean_difference": 0.151, "mean_absolute_difference_as_percent_of_the_mean_size": 12.8, "mean_absolute_difference_in_changes_between_members_as_percent_of_their_mean_size": 22.5}}}]}